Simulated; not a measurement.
{"formula": "KCd2IO6", "space_group": "R3", "property": "relaxed structure and formation energy", "method": {"name": "r²SCAN", "program": "our DFT code", "known_error": "On oxides and halides in our tests, it missed measured formation enthalpies by 0.07 eV per atom and volumes by 1% on average. Its competing phases and elements may have used any of our builds. Put on one zero, their energies agreed within 0.13 meV per atom in nine of ten, but about one magnetic run in fifty ended in another state."}, "notes": ["A learned potential took the relaxation's first steps, and DFT finished it. No distortion of lower symmetry was looked for, except any that an order of spins or orbitals brings, so the crystal may be unstable against one.", "The values with spin–orbit coupling rest on a further run, with no atom moved. All the others leave it out. In our tests on six compounds, our DFT code and VASP differed by 0.01 eV per atom on average in the coupling's effect on the formation energy.", "The hull is built from a list of measured and predicted phases of these elements, in the same method. Most of those were relaxed by a learned potential and then loosely by DFT, which in a few left the potential's cell as it was.", "A label such as Cd1 counts that element's sites, in the structure's order.", "The formation energy is relative to bcc K, hcp Cd, solid I₂ and O₂ molecules.", "Our list of phases has no other structure of this formula, so none was compared.", "The gap of an oxide of Zn, Cd, In or tetravalent Sn in r²SCAN is often half the real one."], "values": {"formation_energy_eV_per_atom": -1.024, "energy_above_hull_meV_per_atom": 0, "cohesive_energy_eV_per_atom": 3.15, "band_gap_eV": 1.84, "gap_is_direct": false, "least_direct_gap_eV": 1.89, "density_g_per_cm3": 5.63, "volume_Å3_per_atom": 14.36, "magnetic_order": "none", "formation_energy_with_spin_orbit_eV_per_atom": -1.013, "band_gap_with_spin_orbit_eV": 1.84, "least_direct_gap_with_spin_orbit_eV": 1.88, "dimensions_of_bonding": 3, "is_polar": true, "nearest_neighbours_Å": {"I–O": 1.89, "Cd–O": 2.19, "K–O": 2.5}, "neighbours": {"K": "6 O (3 at 2.50 and 3 at 2.75 Å) [KO₆ octahedron, angles 81 to 103°]", "Cd1": "6 O (3 at 2.19 and 3 at 2.51 Å)", "Cd2": "6 O (3 at 2.27 and 3 at 2.47 Å)", "I": "6 O (3 at 1.89 and 3 at 1.90 Å) [IO₆ octahedron, angles 85 to 94°]", "O1": "1 I at 1.90 Å, 2 Cd at 2.27 and 2.51 Å and 1 K at 2.75 Å", "O2": "1 I at 1.89 Å, 2 Cd at 2.19 and 2.47 Å and 1 K at 2.50 Å"}, "shortest_distances_of_other_pairs_Å": {"K–Cd": 3.22}, "lowest_mixture_of_other_formulas": [{"formula": "Cd5I2O12", "space_group": "P2_1", "share_of_atoms": 0.633, "formation_energy_eV_per_atom": -0.886, "structure_is_by_analogy": true}, {"formula": "K3IO5", "space_group": "P3_121", "share_of_atoms": 0.3, "formation_energy_eV_per_atom": -1.256, "structure_is_by_analogy": true}, {"formula": "CdO", "space_group": "Fm-3m", "share_of_atoms": 0.067, "formation_energy_eV_per_atom": -1.257, "structure_is_from": "the Materials Project"}], "energy_above_that_mixture_meV_per_atom": -2}, "structure": {"cell": {"a": 5.718, "c": 15.212}, "sites": [["K", "3a", 0, 0, 0], ["Cd", "3a", 0, 0, 0.2117], ["Cd", "3a", 0, 0, 0.7271], ["I", "3a", 0, 0, 0.5198], ["O", "9b", 0.0555, 0.3866, 0.1188], ["O", "9b", 0.0903, 0.6962, 0.2637]], "relaxed_in": "r²SCAN", "before_relaxation": {"source": "a calculated one from the Alexandria database", "space_group": "R3", "cell": {"a": 5.8, "c": 15.487}, "sites": [["K", "3a", 0, 0, 0], ["Cd", "3a", 0, 0, 0.2132], ["Cd", "3a", 0, 0, 0.7282], ["I", "3a", 0, 0, 0.521], ["O", "9b", 0.0558, 0.3861, 0.1202], ["O", "9b", 0.0906, 0.6961, 0.2648]]}}, "notes_on_the_results": {"notes": ["Through its 6 O, Cd1 shares edges with 3 I, and corners with 6 Cd (Cd–O–Cd 115 to 135°). Through its 6 O, Cd2 shares a face with 1 I, and corners with 6 Cd (Cd–O–Cd 115 to 135°) and 3 I. Through its 6 O, I shares a face with 1 Cd, edges with 3 Cd, and corners with 3 Cd. That count leaves out K.", "The relaxed crystal is itself among the listed phases, one from Alexandria.", "No moments survive from a start with parallel spins.", "The band gap is indirect, from the zone-boundary point k = (0.5, 0, 0.5) to Γ. The least direct gap lies at Γ. Here k is in the reciprocal axes of the conventional cell."]}, "run_times": {"relaxation_and_ground_state": ["The learned potential PET-MAD, first guess at the structure, which DFT may not use (10 atoms): 13 s on 4 vCPUs (Intel Xeon).", "Our DFT code, r²SCAN single point, 3 runs (10 atoms): from 7 s (50 k-points) to 16 s (320 k-points) on 4 vCPUs (AMD EPYC), summing to 33 s.", "Our DFT code, r²SCAN relaxation (10 atoms, 4×4×4 k-mesh, 6 steps): 12 s on 4 vCPUs (AMD EPYC).", "Our DFT code, r²SCAN single point with band energies, 2 runs (10 atoms, 4×4×4 k-mesh): 10 s (bands at 25 k-points) and 14 s (bands at 81 k-points) on 4 vCPUs (AMD EPYC).", "Our DFT code, r²SCAN+SOC single point with band energies (10 atoms, 50 k-points, bands at 10 k-points): 19 s on 4 vCPUs (AMD EPYC).", "Together these used 6.7 vCPU-minutes."]}}